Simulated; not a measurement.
{"formula": "Bi2ZnB2O7", "space_group": "Pba2", "property": "the gap and the moments in a hybrid functional", "method": {"name": "a hybrid functional, starting from the crystal as relaxed in r²SCAN", "program": "dft", "settings": {"hybrid": "PBE0"}, "run_in": "PBE0", "as_run": ["The DFT code calculated the crystal as relaxed in r²SCAN, with no atom moved, in PBE0, which has 25% exact exchange at every range, with the rest of exchange and correlation from PBE."], "in_general": "Bands and any moments are made self-consistent in the hybrid from the ground state's magnetic order, with atoms held and without spin–orbit coupling. The less a crystal screens, the more exact exchange it needs. In our tests against 125 nonmagnetic solids' measured gaps, HSE06 was mostly nearer where PBE0 gave under 5 eV, which averaged 0.5 too wide. PBE0 was nearer above. Beyond 6.5 eV both fell short. The DFT code gives the levels and the moments, and our own scripts find the band edges among them.", "caveats": ["Spin–orbit coupling, which is left out, may narrow this gap. In our tests on 266 insulators with bismuth, pooled over methods from PBE and r²SCAN to hybrids and G₀W₀, it took 0.45 eV off the gap in the median, and up to 1.7."]}, "notes": ["The DFT code calculated the crystal as relaxed in r²SCAN, with no atom moved, in PBE0, which has 25% exact exchange at every range, with the rest of exchange and correlation from PBE."], "values": {"band_gap_by_PBE0_in_eV": 4.43}, "structure": {"cell": {"a": 10.831, "b": 11.009, "c": 4.903}, "sites": [["Bi", "4c", 0.0155, 0.1873, 0.0023], ["Bi", "4c", 0.1801, 0.5326, 0], ["Zn", "4c", 0.2411, 0.2597, 0.5111], ["B", "4c", 0.015, 0.6271, 0.4575], ["B", "4c", 0.1159, 0.9802, 0.4974], ["O", "2a", 0, 0, 0.622], ["O", "2b", 0, 0.5, 0.3675], ["O", "4c", 0.0212, 0.6411, 0.7533], ["O", "4c", 0.0861, 0.2981, 0.3336], ["O", "4c", 0.1306, 0.672, 0.3158], ["O", "4c", 0.1346, 0.0234, 0.2424], ["O", "4c", 0.198, 0.9158, 0.6453], ["O", "4c", 0.2, 0.175, 0.8443]], "relaxed_in": "r²SCAN", "starting_structure": "a measured one from the Crystallography Open Database"}, "notes_on_the_results": {"notes": ["Band gap (PBE0): 4.43 eV, indirect, from Γ to the zone-boundary point k = (0, 0, 0.5). The least direct gap is 4.67 eV, at the zone-boundary point k = (0, 0, 0.5). Spin–orbit coupling, which is left out, may narrow this gap. In our tests on 266 insulators with bismuth, pooled over methods from PBE and r²SCAN to hybrids and G₀W₀, it took 0.45 eV off the gap in the median, and up to 1.7. r²SCAN's own gap is 2.96 eV, and its least direct gap is 3.15 eV. Here k is in the reciprocal axes of the conventional cell."]}, "run_times": {"this_calculation": ["PBE0 single point with band energies (48 atoms, 20 k-points, bands at 6 k-points): 4.3 min on 32 vCPUs (AMD EPYC)."]}}